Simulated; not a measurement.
{"material": "amorphous B₀.₆Hf₀.₄O₁.₇ on GaN", "family": "amorphous insulators on GaN and silicon carbide", "design": {"channel": "GaN", "host": "B", "guest": "Hf", "share": 0.4, "nitrogen": 0}, "what": "one periodic stack of amorphous B₀.₆Hf₀.₄O₁.₇ and GaN(0001), with two interfaces", "formula": "Ga120Hf17B26H18N120O82", "method": "Quenched from the melt with the learned potential PET-MAD, and partly relaxed in r²SCAN with the channel's inner planes held. The barriers use this stack's line-up, HSE06 edges for the channel, and dielectric-dependent PBE0 edges for the vibrating glass. The channel is two mirrored halves, whose backs are capped with hydrogen and face each other across a gap.", "check_against_measurements": {"summary": "Barriers for holes were compared with 18 photoemission values from three groups, mostly of simple oxides on GaN. A change of insulator within one group's values was 0.63 eV off, against 1.03 eV for predicting no change, but among the metal oxides alone it was hardly better than predicting no change. Barriers for electrons failed the same check (1.6 eV off, no better than no change), and oxynitrides, the interface's own dipole and the other properties are unchecked.", "properties": {"barrier for holes": {"bar": "missed, with an error in a change of 0.63 eV, where 0.5 was allowed and predicting no change gives 1.03", "least_change_taken_as_resolved": "0.65 eV"}}, "failed": {"barrier for electrons": "an error in a change of 1.63 eV, against a bar of 0.50 and 1.60 for predicting no change"}}, "known_limit": "Against 12 measured cases on GaN and SiC, ten of this method's conduction edges were within about 0.8 eV, as often high as low. MgO's was about 3 eV too low, and that of an oxide of Al and Ti 1.5 eV too high. So a change in the barrier for electrons between insulators was no better than predicting none.", "caveats": ["By our own rule, a cell is partly crystallised if its cations' strongest Bragg peak is over half a perfect crystal's. Glassy ones have 0.15 to 0.4 of it, and some lie between.", "The hybrid's gaps of these glasses can miss those of real films by about 2 eV either way. Silica's is 9.9 eV against a measured 8.9 (Afanas'ev and Stesmans, 2000), and MgO's barriers on GaN are 2.3 eV for holes and 0.1 for electrons, against a measured 1.2 and 2.8 (Supardan and colleagues, 2019)."], "quench_ps": 13.8, "partly_crystallised": false, "strongest_bragg_peak_of_the_cations": 0.22, "barriers_ev": {"electrons": 3.051, "holes": 1.682}, "r2scan_gap_at_one_k_point_ev": 2.305, "largest_force_left_ev_angstrom": 0.722, "structure_from_learned_potential": {"lattice_angstrom": [[9.567, 5.524, 0.0], [-9.567, 5.524, 0.0], [0.0, 0.0, 46.75]], "sites_fractional": [["Ga", 0.995, 0.499, 0.5988], ["Ga", 0.161, 0.8262, 0.5994], ["Ga", 0.0009, 0.9978, 0.6015], ["Ga", 0.1631, 0.323, 0.6027], ["Ga", 0.3283, 0.6588, 0.6004], ["Ga", 0.3295, 0.1587, 0.5999], ["Ga", 0.4968, 0.4928, 0.6011], ["Ga", 0.6633, 0.825, 0.5995], ["Ga", 0.4912, 0.9924, 0.6002], ["Ga", 0.6642, 0.3297, 0.6015], ["Ga", 0.8306, 0.6581, 0.5981], ["Ga", 0.8308, 0.1627, 0.5941], ["N", 0.1645, 0.662, 0.5858], ["N", 0.3289, 0.9942, 0.5856], ["N", 0.1655, 0.1613, 0.5863], ["N", 0.328, 0.4899, 0.5876], ["N", 0.4989, 0.8295, 0.5864], ["N", 0.496, 0.3263, 0.5866], ["N", 0.6633, 0.6601, 0.5862], ["N", 0.8309, 0.9949, 0.587], ["N", 0.6619, 0.1602, 0.5872], ["N", 0.8261, 0.4914, 0.5847], ["N", 0.9943, 0.8297, 0.5864], ["N", 0.9992, 0.3307, 0.5873], ["Ga", 0.1672, 0.6668, 0.5445], ["Ga", 0.3327, 0.9997, 0.5444], ["Ga", 0.1671, 0.1664, 0.545], ["Ga", 0.3328, 0.4984, 0.5455], ["Ga", 0.4997, 0.8329, 0.5449], ["Ga", 0.4994, 0.3326, 0.5451], ["Ga", 0.6658, 0.6652, 0.5445], ["Ga", 0.8333, 0.9978, 0.5443], ["Ga", 0.6645, 0.1662, 0.5444], ["Ga", 0.8319, 0.4986, 0.5439], ["Ga", 0.9996, 0.8334, 0.5447], ["Ga", 0.0021, 0.3347, 0.5445], ["N", 0.0, 0.5, 0.5309], ["N", 0.1667, 0.8333, 0.5309], ["N", 0.0, 0.0, 0.5309], ["N", 0.1667, 0.3333, 0.5309], ["N", 0.3333, 0.6667, 0.5309], ["N", 0.3333, 0.1667, 0.5309], ["N", 0.5, 0.5, 0.5309], ["N", 0.6667, 0.8333, 0.5309], ["N", 0.5, 0.0, 0.5309], ["N", 0.6667, 0.3333, 0.5309], ["N", 0.8333, 0.6667, 0.5309], ["N", 0.8333, 0.1667, 0.5309], ["Ga", 0.0, 0.5, 0.489], ["Ga", 0.1667, 0.8333, 0.489], ["Ga", 0.0, 0.0, 0.489], ["Ga", 0.1667, 0.3333, 0.489], ["Ga", 0.3333, 0.6667, 0.489], ["Ga", 0.3333, 0.1667, 0.489], ["Ga", 0.5, 0.5, 0.489], ["Ga", 0.6667, 0.8333, 0.489], ["Ga", 0.5, 0.0, 0.489], ["Ga", 0.6667, 0.3333, 0.489], ["Ga", 0.8333, 0.6667, 0.489], ["Ga", 0.8333, 0.1667, 0.489], ["N", 0.1667, 0.6667, 0.4754], ["N", 0.3333, 1.0, 0.4754], ["N", 0.1667, 0.1667, 0.4754], ["N", 0.3333, 0.5, 0.4754], ["N", 0.5, 0.8333, 0.4754], ["N", 0.5, 0.3333, 0.4754], ["N", 0.6667, 0.6667, 0.4754], ["N", 0.8333, 1.0, 0.4754], ["N", 0.6667, 0.1667, 0.4754], ["N", 0.8333, 0.5, 0.4754], ["N", 0.0, 0.8333, 0.4754], ["N", 1.0, 0.3333, 0.4754], ["Ga", 0.1667, 0.6667, 0.4335], ["Ga", 0.3333, 1.0, 0.4335], ["Ga", 0.1667, 0.1667, 0.4335], ["Ga", 0.3333, 0.5, 0.4335], ["Ga", 0.5, 0.8333, 0.4335], ["Ga", 0.5, 0.3333, 0.4335], ["Ga", 0.6667, 0.6667, 0.4335], ["Ga", 0.8333, 1.0, 0.4335], ["Ga", 0.6667, 0.1667, 0.4335], ["Ga", 0.8333, 0.5, 0.4335], ["Ga", 0.0, 0.8333, 0.4335], ["Ga", 1.0, 0.3333, 0.4335], ["N", 0.0, 0.5, 0.4198], ["N", 0.1667, 0.8333, 0.4198], ["N", 0.0, 0.0, 0.4198], ["N", 0.1667, 0.3333, 0.4198], ["N", 0.3333, 0.6667, 0.4198], ["N", 0.3333, 0.1667, 0.4198], ["N", 0.5, 0.5, 0.4198], ["N", 0.6667, 0.8333, 0.4198], ["N", 0.5, 0.0, 0.4198], ["N", 0.6667, 0.3333, 0.4198], ["N", 0.8333, 0.6667, 0.4198], ["N", 0.8333, 0.1667, 0.4198], ["Ga", 0.0, 0.5, 0.3779], ["Ga", 0.1667, 0.8333, 0.3779], ["Ga", 0.0, 0.0, 0.3779], ["Ga", 0.1667, 0.3333, 0.3779], ["Ga", 0.3333, 0.6667, 0.3779], ["Ga", 0.3333, 0.1667, 0.3779], ["Ga", 0.5, 0.5, 0.3779], ["Ga", 0.6667, 0.8333, 0.3779], ["Ga", 0.5, 0.0, 0.3779], ["Ga", 0.6667, 0.3333, 0.3779], ["Ga", 0.8333, 0.6667, 0.3779], ["Ga", 0.8333, 0.1667, 0.3779], ["N", 0.1667, 0.6667, 0.3643], ["N", 0.3333, 1.0, 0.3643], ["N", 0.1667, 0.1667, 0.3643], ["N", 0.3333, 0.5, 0.3643], ["N", 0.5, 0.8333, 0.3643], ["N", 0.5, 0.3333, 0.3643], ["N", 0.6667, 0.6667, 0.3643], ["N", 0.8333, 1.0, 0.3643], ["N", 0.6667, 0.1667, 0.3643], ["N", 0.8333, 0.5, 0.3643], ["N", 0.0, 0.8333, 0.3643], ["N", 1.0, 0.3333, 0.3643], ["H", 0.3333, 1.0, 0.3424], ["H", 0.1667, 0.1667, 0.3424], ["H", 0.3333, 0.5, 0.3424], ["H", 0.5, 0.8333, 0.3424], ["H", 0.6667, 0.6667, 0.3424], ["H", 0.6667, 0.1667, 0.3424], ["H", 0.8333, 0.5, 0.3424], ["H", 0.0, 0.8333, 0.3424], ["H", 1.0, 0.3333, 0.3424], ["Ga", 0.9957, 0.5013, 0.9988], ["Ga", 0.1696, 0.8323, 0.9988], ["Ga", 0.0017, 0.0008, 0.0012], ["Ga", 0.1642, 0.3376, 0.0019], ["Ga", 0.3292, 0.6609, 0.0022], ["Ga", 0.3311, 0.1666, 0.001], ["Ga", 0.5024, 0.4974, 1.0], ["Ga", 0.6661, 0.8339, 0.002], ["Ga", 0.5007, 0.0016, 0.9997], ["Ga", 0.6678, 0.3392, 0.9997], ["Ga", 0.8384, 0.6718, 0.9975], ["Ga", 0.8428, 0.17, 0.0003], ["N", 0.1643, 0.6642, 0.0139], ["N", 0.3336, 0.001, 0.0138], ["N", 0.1646, 0.1706, 0.0139], ["N", 0.3364, 0.4983, 0.0139], ["N", 0.4969, 0.8311, 0.0139], ["N", 0.4981, 0.3297, 0.0142], ["N", 0.6695, 0.6666, 0.0129], ["N", 0.8355, 0.0004, 0.0144], ["N", 0.6717, 0.1702, 0.0115], ["N", 0.8323, 0.505, 0.0138], ["N", 0.0036, 0.8343, 0.0132], ["N", 0.001, 0.3399, 0.015], ["Ga", 0.1654, 0.6661, 0.0554], ["Ga", 0.333, 0.9996, 0.0553], ["Ga", 0.1664, 0.1671, 0.0558], ["Ga", 0.3343, 0.4997, 0.0558], ["Ga", 0.4996, 0.8332, 0.0557], ["Ga", 0.5, 0.3328, 0.0556], ["Ga", 0.668, 0.6662, 0.055], ["Ga", 0.8341, 0.0005, 0.0559], ["Ga", 0.6676, 0.1676, 0.0546], ["Ga", 0.8336, 0.5013, 0.0551], ["Ga", 0.0002, 0.8324, 0.0551], ["Ga", 1.0, 0.3349, 0.056], ["N", 0.0, 0.5, 0.0692], ["N", 0.1667, 0.8333, 0.0692], ["N", 0.0, 0.0, 0.0692], ["N", 0.1667, 0.3333, 0.0692], ["N", 0.3333, 0.6667, 0.0692], ["N", 0.3333, 0.1667, 0.0692], ["N", 0.5, 0.5, 0.0692], ["N", 0.6667, 0.8333, 0.0692], ["N", 0.5, 0.0, 0.0692], ["N", 0.6667, 0.3333, 0.0692], ["N", 0.8333, 0.6667, 0.0692], ["N", 0.8333, 0.1667, 0.0692], ["Ga", 0.0, 0.5, 0.1111], ["Ga", 0.1667, 0.8333, 0.1111], ["Ga", 0.0, 0.0, 0.1111], ["Ga", 0.1667, 0.3333, 0.1111], ["Ga", 0.3333, 0.6667, 0.1111], ["Ga", 0.3333, 0.1667, 0.1111], ["Ga", 0.5, 0.5, 0.1111], ["Ga", 0.6667, 0.8333, 0.1111], ["Ga", 0.5, 0.0, 0.1111], ["Ga", 0.6667, 0.3333, 0.1111], ["Ga", 0.8333, 0.6667, 0.1111], ["Ga", 0.8333, 0.1667, 0.1111], ["N", 0.1667, 0.6667, 0.1248], ["N", 0.3333, 1.0, 0.1248], ["N", 0.1667, 0.1667, 0.1248], ["N", 0.3333, 0.5, 0.1248], ["N", 0.5, 0.8333, 0.1248], ["N", 0.5, 0.3333, 0.1248], ["N", 0.6667, 0.6667, 0.1248], ["N", 0.8333, 1.0, 0.1248], ["N", 0.6667, 0.1667, 0.1248], ["N", 0.8333, 0.5, 0.1248], ["N", 0.0, 0.8333, 0.1248], ["N", 1.0, 0.3333, 0.1248], ["Ga", 0.1667, 0.6667, 0.1667], ["Ga", 0.3333, 1.0, 0.1667], ["Ga", 0.1667, 0.1667, 0.1667], ["Ga", 0.3333, 0.5, 0.1667], ["Ga", 0.5, 0.8333, 0.1667], ["Ga", 0.5, 0.3333, 0.1667], ["Ga", 0.6667, 0.6667, 0.1667], ["Ga", 0.8333, 1.0, 0.1667], ["Ga", 0.6667, 0.1667, 0.1667], ["Ga", 0.8333, 0.5, 0.1667], ["Ga", 0.0, 0.8333, 0.1667], ["Ga", 1.0, 0.3333, 0.1667], ["N", 0.0, 0.5, 0.1804], ["N", 0.1667, 0.8333, 0.1804], ["N", 0.0, 0.0, 0.1804], ["N", 0.1667, 0.3333, 0.1804], ["N", 0.3333, 0.6667, 0.1804], ["N", 0.3333, 0.1667, 0.1804], ["N", 0.5, 0.5, 0.1804], ["N", 0.6667, 0.8333, 0.1804], ["N", 0.5, 0.0, 0.1804], ["N", 0.6667, 0.3333, 0.1804], ["N", 0.8333, 0.6667, 0.1804], ["N", 0.8333, 0.1667, 0.1804], ["Ga", 0.0, 0.5, 0.2222], ["Ga", 0.1667, 0.8333, 0.2222], ["Ga", 0.0, 0.0, 0.2222], ["Ga", 0.1667, 0.3333, 0.2222], ["Ga", 0.3333, 0.6667, 0.2222], ["Ga", 0.3333, 0.1667, 0.2222], ["Ga", 0.5, 0.5, 0.2222], ["Ga", 0.6667, 0.8333, 0.2222], ["Ga", 0.5, 0.0, 0.2222], ["Ga", 0.6667, 0.3333, 0.2222], ["Ga", 0.8333, 0.6667, 0.2222], ["Ga", 0.8333, 0.1667, 0.2222], ["N", 0.1667, 0.6667, 0.2359], ["N", 0.3333, 1.0, 0.2359], ["N", 0.1667, 0.1667, 0.2359], ["N", 0.3333, 0.5, 0.2359], ["N", 0.5, 0.8333, 0.2359], ["N", 0.5, 0.3333, 0.2359], ["N", 0.6667, 0.6667, 0.2359], ["N", 0.8333, 1.0, 0.2359], ["N", 0.6667, 0.1667, 0.2359], ["N", 0.8333, 0.5, 0.2359], ["N", 0.0, 0.8333, 0.2359], ["N", 1.0, 0.3333, 0.2359], ["H", 0.3333, 1.0, 0.2577], ["H", 0.1667, 0.1667, 0.2577], ["H", 0.3333, 0.5, 0.2577], ["H", 0.5, 0.8333, 0.2577], ["H", 0.6667, 0.6667, 0.2577], ["H", 0.6667, 0.1667, 0.2577], ["H", 0.8333, 0.5, 0.2577], ["H", 0.0, 0.8333, 0.2577], ["H", 1.0, 0.3333, 0.2577], ["O", 0.8736, 0.3954, 0.9039], ["Hf", 0.3512, 0.8249, 0.9405], ["Hf", 0.4962, 0.3063, 0.6626], ["O", 0.8821, 0.3639, 0.777], ["B", 0.9569, 0.762, 0.8778], ["O", 0.4905, 0.9799, 0.9612], ["O", 0.0053, 0.8462, 0.7433], ["O", 0.6101, 0.4829, 0.6926], ["O", 0.7031, 0.1099, 0.73], ["O", 0.1522, 0.8392, 0.6378], ["O", 0.1421, 0.6696, 0.7171], ["O", 0.9947, 0.1102, 0.8343], ["O", 0.6509, 0.4951, 0.9211], ["B", 0.9739, 0.3627, 0.899], ["B", 0.9159, 0.7078, 0.8246], ["Hf", 0.8262, 0.9337, 0.8361], ["B", 0.0696, 0.1521, 0.6535], ["O", 0.4602, 0.9674, 0.6396], ["Hf", 0.9413, 0.8521, 0.9269], ["Hf", 0.9756, 0.7353, 0.7059], ["O", 0.759, 0.649, 0.7641], ["Hf", 0.8422, 0.5111, 0.9318], ["O", 0.165, 0.0403, 0.9203], ["O", 0.73, 0.7586, 0.8599], ["O", 0.328, 0.1459, 0.734], ["O", 0.5359, 0.021, 0.8321], ["O", 0.1536, 0.3766, 0.9605], ["B", 0.2513, 0.5057, 0.9457], ["O", 0.2456, 0.3958, 0.8339], ["O", 0.522, 0.6792, 0.6863], ["B", 0.5953, 0.4527, 0.9473], ["B", 0.58, 0.0113, 0.8584], ["B", 0.9457, 0.1083, 0.6998], ["O", 0.911, 0.5762, 0.6794], ["O", 0.3507, 0.6653, 0.6382], ["O", 0.3003, 0.1579, 0.9619], ["O", 0.9521, 0.7028, 0.8522], ["O", 0.3213, 0.8864, 0.9029], ["O", 0.848, 0.1369, 0.6897], ["B", 0.0057, 0.3723, 0.7693], ["B", 0.6555, 0.9047, 0.7745], ["B", 0.9071, 0.5716, 0.6507], ["O", 0.5324, 0.8011, 0.9239], ["O", 0.5058, 0.4836, 0.961], ["O", 0.8951, 0.6009, 0.8076], ["B", 0.416, 0.1107, 0.7211], ["Hf", 0.1488, 0.2144, 0.8055], ["B", 0.4116, 0.9087, 0.8214], ["O", 0.6119, 0.9632, 0.6896], ["O", 0.3073, 0.6298, 0.9614], ["O", 0.2428, 0.2392, 0.8899], ["O", 0.2367, 0.1013, 0.8191], ["O", 0.0659, 0.1424, 0.6843], ["O", 0.6967, 0.8579, 0.9639], ["O", 0.5262, 0.4845, 0.6399], ["O", 0.3575, 0.108, 0.887], ["Hf", 0.3826, 0.5952, 0.8195], ["Hf", 0.5906, 0.7602, 0.8829], ["O", 0.1454, 0.9253, 0.6963], ["O", 0.9599, 0.4856, 0.9607], ["B", 0.5802, 0.0379, 0.7449], ["O", 0.3262, 0.809, 0.6856], ["O", 0.3136, 0.9374, 0.8112], ["O", 0.8692, 0.6958, 0.9572], ["O", 0.9311, 0.5677, 0.7384], ["Hf", 0.2389, 0.4094, 0.8783], ["O", 0.2758, 0.5071, 0.9182], ["B", 0.7174, 0.0691, 0.7028], ["Hf", 0.1212, 0.0488, 0.7308], ["Hf", 0.866, 0.857, 0.7699], ["B", 0.4009, 0.0128, 0.8906], ["O", 0.7554, 0.947, 0.7966], ["O", 0.659, 0.804, 0.6396], ["O", 0.6658, 0.9514, 0.8618], ["O", 0.0031, 0.0265, 0.6398], ["O", 0.647, 0.3101, 0.64], ["O", 0.6661, 0.3886, 0.9613], ["Hf", 0.2909, 0.9622, 0.6641], ["Hf", 0.684, 0.66, 0.6644], ["O", 0.0653, 0.3083, 0.7823], ["Hf", 0.5347, 0.5603, 0.7715], ["O", 0.0784, 0.4641, 0.746], ["O", 0.7496, 0.8275, 0.917], ["O", 0.4693, 0.5309, 0.7258], ["O", 0.4476, 0.1348, 0.692], ["B", 0.275, 0.7126, 0.7068], ["O", 0.192, 0.8198, 0.9604], ["O", 0.4464, 0.169, 0.7937], ["O", 0.1339, 0.2799, 0.6409], ["O", 0.5353, 0.0474, 0.8822], ["O", 0.057, 0.3999, 0.8756], ["O", 0.3686, 0.3384, 0.6924], ["O", 0.3357, 0.1452, 0.6405], ["O", 0.3691, 0.3389, 0.7843], ["B", 0.18, 0.0731, 0.9494], ["O", 0.045, 0.9972, 0.9614], ["O", 0.5767, 0.9646, 0.7692], ["O", 0.8291, 0.7701, 0.6922], ["O", 0.8285, 0.6322, 0.6381], ["O", 0.3723, 0.5862, 0.7783], ["O", 0.9728, 0.5175, 0.6363], ["B", 0.6552, 0.8296, 0.9372], ["O", 0.3452, 0.654, 0.7191], ["Hf", 0.8043, 0.4901, 0.7739], ["B", 0.4786, 0.4435, 0.704], ["B", 0.3294, 0.0701, 0.8086], ["O", 0.0041, 0.2879, 0.9194], ["O", 0.9005, 0.8183, 0.8128], ["B", 0.4605, 0.2899, 0.7838], ["Hf", 0.4971, 0.8235, 0.6594], ["O", 0.5907, 0.3893, 0.7723], ["O", 0.9752, 0.8904, 0.8829], ["O", 0.4162, 0.6011, 0.868], ["O", 0.566, 0.6134, 0.8121], ["O", 0.3901, 0.7779, 0.8248], ["O", 0.9449, 0.691, 0.9042], ["B", 0.4459, 0.6277, 0.7105], ["B", 0.256, 0.1303, 0.8979], ["O", 0.6569, 0.8028, 0.7581], ["B", 0.0139, 0.2817, 0.948], ["B", 0.0501, 0.5574, 0.7347], ["O", 0.9373, 0.0476, 0.7256], ["O", 0.9184, 0.1811, 0.9645], ["O", 0.0649, 0.0577, 0.7725], ["O", 0.4622, 0.0394, 0.7379]]}, "structure_after_r2scan": {"lattice_angstrom": [[9.567, 5.524, 0.0], [-9.567, 5.524, 0.0], [0.0, 0.0, 46.75]], "sites_fractional": [["Ga", 0.9976, 0.5014, 0.5993], ["Ga", 0.1644, 0.8297, 0.6005], ["Ga", 0.0038, 0.0015, 0.5999], ["Ga", 0.1672, 0.3281, 0.5999], ["Ga", 0.3334, 0.664, 0.6015], ["Ga", 0.332, 0.1622, 0.6004], ["Ga", 0.4998, 0.4966, 0.6019], ["Ga", 0.6658, 0.8283, 0.6], ["Ga", 0.4939, 0.9949, 0.6009], ["Ga", 0.6665, 0.3325, 0.602], ["Ga", 0.8336, 0.6604, 0.5988], ["Ga", 0.8333, 0.1652, 0.5941], ["N", 0.1679, 0.6653, 0.5865], ["N", 0.3316, 0.9971, 0.5862], ["N", 0.1698, 0.1641, 0.5851], ["N", 0.3336, 0.4968, 0.5873], ["N", 0.5024, 0.8336, 0.5864], ["N", 0.4985, 0.3298, 0.587], ["N", 0.6666, 0.6631, 0.5867], ["N", 0.8325, 0.9972, 0.5865], ["N", 0.664, 0.1632, 0.5875], ["N", 0.8285, 0.494, 0.585], ["N", 0.9976, 0.8312, 0.5866], ["N", 0.0003, 0.3337, 0.5866], ["Ga", 0.1678, 0.6673, 0.545], ["Ga", 0.3329, 0.9999, 0.5449], ["Ga", 0.168, 0.1665, 0.5443], ["Ga", 0.3342, 0.5001, 0.5455], ["Ga", 0.5001, 0.8335, 0.5451], ["Ga", 0.4995, 0.3331, 0.5454], ["Ga", 0.6662, 0.6655, 0.5449], ["Ga", 0.8331, 0.998, 0.5442], ["Ga", 0.6643, 0.1664, 0.5447], ["Ga", 0.8321, 0.4989, 0.5442], ["Ga", 0.0001, 0.8331, 0.5449], ["Ga", 0.0018, 0.3352, 0.5442], ["N", 0.0, 0.5, 0.5309], ["N", 0.1667, 0.8333, 0.5309], ["N", 0.0, 0.0, 0.5309], ["N", 0.1667, 0.3333, 0.5309], ["N", 0.3333, 0.6667, 0.5309], ["N", 0.3333, 0.1667, 0.5309], ["N", 0.5, 0.5, 0.5309], ["N", 0.6667, 0.8333, 0.5309], ["N", 0.5, 0.0, 0.5309], ["N", 0.6667, 0.3333, 0.5309], ["N", 0.8333, 0.6667, 0.5309], ["N", 0.8333, 0.1667, 0.5309], ["Ga", 0.0, 0.5, 0.489], ["Ga", 0.1667, 0.8333, 0.489], ["Ga", 0.0, 0.0, 0.489], ["Ga", 0.1667, 0.3333, 0.489], ["Ga", 0.3333, 0.6667, 0.489], ["Ga", 0.3333, 0.1667, 0.489], ["Ga", 0.5, 0.5, 0.489], ["Ga", 0.6667, 0.8333, 0.489], ["Ga", 0.5, 0.0, 0.489], ["Ga", 0.6667, 0.3333, 0.489], ["Ga", 0.8333, 0.6667, 0.489], ["Ga", 0.8333, 0.1667, 0.489], ["N", 0.1667, 0.6667, 0.4754], ["N", 0.3333, 1.0, 0.4754], ["N", 0.1667, 0.1667, 0.4754], ["N", 0.3333, 0.5, 0.4754], ["N", 0.5, 0.8333, 0.4754], ["N", 0.5, 0.3333, 0.4754], ["N", 0.6667, 0.6667, 0.4754], ["N", 0.8333, 1.0, 0.4754], ["N", 0.6667, 0.1667, 0.4754], ["N", 0.8333, 0.5, 0.4754], ["N", 0.0, 0.8333, 0.4754], ["N", 1.0, 0.3333, 0.4754], ["Ga", 0.1667, 0.6667, 0.4335], ["Ga", 0.3333, 1.0, 0.4335], ["Ga", 0.1667, 0.1667, 0.4335], ["Ga", 0.3333, 0.5, 0.4335], ["Ga", 0.5, 0.8333, 0.4335], ["Ga", 0.5, 0.3333, 0.4335], ["Ga", 0.6667, 0.6667, 0.4335], ["Ga", 0.8333, 1.0, 0.4335], ["Ga", 0.6667, 0.1667, 0.4335], ["Ga", 0.8333, 0.5, 0.4335], ["Ga", 0.0, 0.8333, 0.4335], ["Ga", 1.0, 0.3333, 0.4335], ["N", 0.0, 0.5, 0.4198], ["N", 0.1667, 0.8333, 0.4198], ["N", 0.0, 0.0, 0.4198], ["N", 0.1667, 0.3333, 0.4198], ["N", 0.3333, 0.6667, 0.4198], ["N", 0.3333, 0.1667, 0.4198], ["N", 0.5, 0.5, 0.4198], ["N", 0.6667, 0.8333, 0.4198], ["N", 0.5, 0.0, 0.4198], ["N", 0.6667, 0.3333, 0.4198], ["N", 0.8333, 0.6667, 0.4198], ["N", 0.8333, 0.1667, 0.4198], ["Ga", 0.0, 0.5, 0.3779], ["Ga", 0.1667, 0.8333, 0.3779], ["Ga", 0.0, 0.0, 0.3779], ["Ga", 0.1667, 0.3333, 0.3779], ["Ga", 0.3333, 0.6667, 0.3779], ["Ga", 0.3333, 0.1667, 0.3779], ["Ga", 0.5, 0.5, 0.3779], ["Ga", 0.6667, 0.8333, 0.3779], ["Ga", 0.5, 0.0, 0.3779], ["Ga", 0.6667, 0.3333, 0.3779], ["Ga", 0.8333, 0.6667, 0.3779], ["Ga", 0.8333, 0.1667, 0.3779], ["N", 0.1667, 0.6667, 0.3643], ["N", 0.3333, 1.0, 0.3643], ["N", 0.1667, 0.1667, 0.3643], ["N", 0.3333, 0.5, 0.3643], ["N", 0.5, 0.8333, 0.3643], ["N", 0.5, 0.3333, 0.3643], ["N", 0.6667, 0.6667, 0.3643], ["N", 0.8333, 1.0, 0.3643], ["N", 0.6667, 0.1667, 0.3643], ["N", 0.8333, 0.5, 0.3643], ["N", 0.0, 0.8333, 0.3643], ["N", 1.0, 0.3333, 0.3643], ["H", 0.3333, 1.0, 0.3424], ["H", 0.1667, 0.1667, 0.3424], ["H", 0.3333, 0.5, 0.3424], ["H", 0.5, 0.8333, 0.3424], ["H", 0.6667, 0.6667, 0.3424], ["H", 0.6667, 0.1667, 0.3424], ["H", 0.8333, 0.5, 0.3424], ["H", 0.0, 0.8333, 0.3424], ["H", 1.0, 0.3333, 0.3424], ["Ga", 0.9933, 0.5028, 0.9991], ["Ga", 0.1661, 0.8325, 0.9991], ["Ga", 0.9987, 0.0011, 0.0009], ["Ga", 0.1604, 0.3375, 0.0017], ["Ga", 0.326, 0.661, 0.0025], ["Ga", 0.3272, 0.1654, 0.0003], ["Ga", 0.4992, 0.4964, 0.9995], ["Ga", 0.6631, 0.8329, 0.0005], ["Ga", 0.4967, 0.0009, 0.9999], ["Ga", 0.6653, 0.3398, 0.9997], ["Ga", 0.8343, 0.6726, 0.9981], ["Ga", 0.8382, 0.17, 0.0005], ["N", 0.1619, 0.6653, 0.0143], ["N", 0.3307, 0.0012, 0.0139], ["N", 0.1617, 0.1708, 0.0136], ["N", 0.3333, 0.4975, 0.0137], ["N", 0.4956, 0.831, 0.0136], ["N", 0.4948, 0.3287, 0.0139], ["N", 0.6652, 0.6662, 0.0129], ["N", 0.8315, 0.9993, 0.0138], ["N", 0.668, 0.1701, 0.0116], ["N", 0.8297, 0.5057, 0.0139], ["N", 0.0007, 0.8356, 0.0133], ["N", 0.9978, 0.3398, 0.015], ["Ga", 0.165, 0.6663, 0.0556], ["Ga", 0.3326, 0.9998, 0.0553], ["Ga", 0.1661, 0.1672, 0.0557], ["Ga", 0.3339, 0.4995, 0.0558], ["Ga", 0.4997, 0.8332, 0.0555], ["Ga", 0.4994, 0.3325, 0.0554], ["Ga", 0.6672, 0.6664, 0.0549], ["Ga", 0.8333, 0.9999, 0.0556], ["Ga", 0.6669, 0.1676, 0.0547], ["Ga", 0.8333, 0.5014, 0.0552], ["Ga", 0.0, 0.8328, 0.0552], ["Ga", 0.9997, 0.3349, 0.056], ["N", 0.0, 0.5, 0.0692], ["N", 0.1667, 0.8333, 0.0692], ["N", 0.0, 0.0, 0.0692], ["N", 0.1667, 0.3333, 0.0692], ["N", 0.3333, 0.6667, 0.0692], ["N", 0.3333, 0.1667, 0.0692], ["N", 0.5, 0.5, 0.0692], ["N", 0.6667, 0.8333, 0.0692], ["N", 0.5, 0.0, 0.0692], ["N", 0.6667, 0.3333, 0.0692], ["N", 0.8333, 0.6667, 0.0692], ["N", 0.8333, 0.1667, 0.0692], ["Ga", 0.0, 0.5, 0.1111], ["Ga", 0.1667, 0.8333, 0.1111], ["Ga", 0.0, 0.0, 0.1111], ["Ga", 0.1667, 0.3333, 0.1111], ["Ga", 0.3333, 0.6667, 0.1111], ["Ga", 0.3333, 0.1667, 0.1111], ["Ga", 0.5, 0.5, 0.1111], ["Ga", 0.6667, 0.8333, 0.1111], ["Ga", 0.5, 0.0, 0.1111], ["Ga", 0.6667, 0.3333, 0.1111], ["Ga", 0.8333, 0.6667, 0.1111], ["Ga", 0.8333, 0.1667, 0.1111], ["N", 0.1667, 0.6667, 0.1248], ["N", 0.3333, 1.0, 0.1248], ["N", 0.1667, 0.1667, 0.1248], ["N", 0.3333, 0.5, 0.1248], ["N", 0.5, 0.8333, 0.1248], ["N", 0.5, 0.3333, 0.1248], ["N", 0.6667, 0.6667, 0.1248], ["N", 0.8333, 1.0, 0.1248], ["N", 0.6667, 0.1667, 0.1248], ["N", 0.8333, 0.5, 0.1248], ["N", 0.0, 0.8333, 0.1248], ["N", 1.0, 0.3333, 0.1248], ["Ga", 0.1667, 0.6667, 0.1667], ["Ga", 0.3333, 1.0, 0.1667], ["Ga", 0.1667, 0.1667, 0.1667], ["Ga", 0.3333, 0.5, 0.1667], ["Ga", 0.5, 0.8333, 0.1667], ["Ga", 0.5, 0.3333, 0.1667], ["Ga", 0.6667, 0.6667, 0.1667], ["Ga", 0.8333, 1.0, 0.1667], ["Ga", 0.6667, 0.1667, 0.1667], ["Ga", 0.8333, 0.5, 0.1667], ["Ga", 0.0, 0.8333, 0.1667], ["Ga", 1.0, 0.3333, 0.1667], ["N", 0.0, 0.5, 0.1804], ["N", 0.1667, 0.8333, 0.1804], ["N", 0.0, 0.0, 0.1804], ["N", 0.1667, 0.3333, 0.1804], ["N", 0.3333, 0.6667, 0.1804], ["N", 0.3333, 0.1667, 0.1804], ["N", 0.5, 0.5, 0.1804], ["N", 0.6667, 0.8333, 0.1804], ["N", 0.5, 0.0, 0.1804], ["N", 0.6667, 0.3333, 0.1804], ["N", 0.8333, 0.6667, 0.1804], ["N", 0.8333, 0.1667, 0.1804], ["Ga", 0.0, 0.5, 0.2222], ["Ga", 0.1667, 0.8333, 0.2222], ["Ga", 0.0, 0.0, 0.2222], ["Ga", 0.1667, 0.3333, 0.2222], ["Ga", 0.3333, 0.6667, 0.2222], ["Ga", 0.3333, 0.1667, 0.2222], ["Ga", 0.5, 0.5, 0.2222], ["Ga", 0.6667, 0.8333, 0.2222], ["Ga", 0.5, 0.0, 0.2222], ["Ga", 0.6667, 0.3333, 0.2222], ["Ga", 0.8333, 0.6667, 0.2222], ["Ga", 0.8333, 0.1667, 0.2222], ["N", 0.1667, 0.6667, 0.2359], ["N", 0.3333, 1.0, 0.2359], ["N", 0.1667, 0.1667, 0.2359], ["N", 0.3333, 0.5, 0.2359], ["N", 0.5, 0.8333, 0.2359], ["N", 0.5, 0.3333, 0.2359], ["N", 0.6667, 0.6667, 0.2359], ["N", 0.8333, 1.0, 0.2359], ["N", 0.6667, 0.1667, 0.2359], ["N", 0.8333, 0.5, 0.2359], ["N", 0.0, 0.8333, 0.2359], ["N", 1.0, 0.3333, 0.2359], ["H", 0.3333, 1.0, 0.2577], ["H", 0.1667, 0.1667, 0.2577], ["H", 0.3333, 0.5, 0.2577], ["H", 0.5, 0.8333, 0.2577], ["H", 0.6667, 0.6667, 0.2577], ["H", 0.6667, 0.1667, 0.2577], ["H", 0.8333, 0.5, 0.2577], ["H", 0.0, 0.8333, 0.2577], ["H", 1.0, 0.3333, 0.2577], ["O", 0.8781, 0.4092, 0.9035], ["Hf", 0.3376, 0.8216, 0.9406], ["Hf", 0.5014, 0.3159, 0.6634], ["O", 0.902, 0.3777, 0.78], ["B", 0.9373, 0.7593, 0.8791], ["O", 0.4791, 0.9725, 0.9616], ["O", 0.0044, 0.8541, 0.7446], ["O", 0.6267, 0.4998, 0.6933], ["O", 0.7556, 0.1395, 0.7272], ["O", 0.1638, 0.8455, 0.639], ["O", 0.1626, 0.6886, 0.7208], ["O", 0.0177, 0.1255, 0.8377], ["O", 0.652, 0.4959, 0.9211], ["B", 0.9677, 0.3621, 0.8982], ["B", 0.9179, 0.7081, 0.828], ["Hf", 0.8456, 0.9522, 0.8438], ["B", 0.0905, 0.1652, 0.6501], ["O", 0.4689, 0.9777, 0.6405], ["Hf", 0.9076, 0.8526, 0.9283], ["Hf", 0.9886, 0.7483, 0.7072], ["O", 0.7514, 0.6497, 0.7684], ["Hf", 0.8438, 0.5192, 0.9319], ["O", 0.157, 0.0396, 0.919], ["O", 0.6524, 0.7567, 0.8533], ["O", 0.3502, 0.1415, 0.7362], ["O", 0.5681, 0.0704, 0.8397], ["O", 0.1384, 0.3724, 0.9605], ["B", 0.2289, 0.5048, 0.9462], ["O", 0.2777, 0.4085, 0.836], ["O", 0.5363, 0.6953, 0.6885], ["B", 0.5946, 0.4521, 0.9472], ["B", 0.6274, 0.067, 0.865], ["B", 0.0124, 0.1598, 0.6979], ["O", 0.9313, 0.5925, 0.6802], ["O", 0.3687, 0.6853, 0.6388], ["O", 0.2887, 0.1471, 0.9615], ["O", 0.9346, 0.6847, 0.8562], ["O", 0.3353, 0.8981, 0.9022], ["O", 0.8965, 0.1589, 0.6875], ["B", 0.0295, 0.3902, 0.7734], ["B", 0.7228, 0.9667, 0.7766], ["B", 0.9169, 0.5794, 0.6517], ["O", 0.5102, 0.795, 0.9254], ["O", 0.5014, 0.4785, 0.9606], ["O", 0.9165, 0.6193, 0.8081], ["B", 0.4469, 0.1239, 0.7217], ["Hf", 0.1677, 0.2223, 0.8085], ["B", 0.4513, 0.9419, 0.8325], ["O", 0.6557, 0.9962, 0.686], ["O", 0.2917, 0.6272, 0.9625], ["O", 0.2529, 0.2515, 0.8927], ["O", 0.2582, 0.1097, 0.8237], ["O", 0.1098, 0.165, 0.6794], ["O", 0.6934, 0.8456, 0.9619], ["O", 0.53, 0.493, 0.6409], ["O", 0.3806, 0.1315, 0.8936], ["Hf", 0.4472, 0.6078, 0.8285], ["Hf", 0.5494, 0.8026, 0.8801], ["O", 0.1589, 0.9349, 0.6985], ["O", 0.9616, 0.4956, 0.9608], ["B", 0.6411, 0.0825, 0.7446], ["O", 0.348, 0.8263, 0.689], ["O", 0.3413, 0.9452, 0.8206], ["O", 0.8561, 0.7012, 0.9579], ["O", 0.9478, 0.5815, 0.7415], ["Hf", 0.2324, 0.4107, 0.8791], ["O", 0.2435, 0.5111, 0.9184], ["B", 0.7658, 0.0963, 0.7001], ["Hf", 0.1455, 0.0597, 0.7362], ["Hf", 0.8845, 0.8595, 0.7763], ["B", 0.4226, 0.0345, 0.895], ["O", 0.7738, 0.9553, 0.8034], ["O", 0.6682, 0.8126, 0.64], ["O", 0.721, 0.0191, 0.867], ["O", 0.0146, 0.037, 0.6377], ["O", 0.6512, 0.3203, 0.6406], ["O", 0.6674, 0.3902, 0.9614], ["Hf", 0.2996, 0.9722, 0.6654], ["Hf", 0.6964, 0.6731, 0.6652], ["O", 0.0874, 0.3227, 0.786], ["Hf", 0.535, 0.5349, 0.7749], ["O", 0.1063, 0.4919, 0.7518], ["O", 0.7274, 0.8354, 0.9134], ["O", 0.4915, 0.5493, 0.7283], ["O", 0.4616, 0.1443, 0.6921], ["B", 0.2961, 0.7312, 0.7105], ["O", 0.1816, 0.8218, 0.9606], ["O", 0.4546, 0.1568, 0.795], ["O", 0.1497, 0.2933, 0.6376], ["O", 0.5621, 0.0709, 0.89], ["O", 0.0451, 0.3879, 0.8741], ["O", 0.3872, 0.3494, 0.6968], ["O", 0.3423, 0.1536, 0.6412], ["O", 0.3769, 0.3222, 0.7821], ["B", 0.1685, 0.0661, 0.9483], ["O", 0.0323, 0.9991, 0.9603], ["O", 0.6494, 0.0329, 0.7714], ["O", 0.8454, 0.7838, 0.6919], ["O", 0.835, 0.6374, 0.639], ["O", 0.4279, 0.6241, 0.7873], ["O", 0.9756, 0.5194, 0.6367], ["B", 0.6378, 0.824, 0.9356], ["O", 0.3674, 0.6735, 0.7232], ["Hf", 0.8172, 0.496, 0.7761], ["B", 0.4991, 0.4595, 0.7064], ["B", 0.3476, 0.0727, 0.8137], ["O", 0.9887, 0.2818, 0.9189], ["O", 0.9038, 0.8215, 0.8202], ["B", 0.4716, 0.2742, 0.7827], ["Hf", 0.5134, 0.8406, 0.6615], ["O", 0.6039, 0.3721, 0.7716], ["O", 0.9282, 0.8783, 0.8798], ["O", 0.3976, 0.6067, 0.8736], ["O", 0.5715, 0.5427, 0.8163], ["O", 0.4489, 0.8218, 0.8422], ["O", 0.9442, 0.7117, 0.9067], ["B", 0.466, 0.6455, 0.7134], ["B", 0.2662, 0.1427, 0.9006], ["O", 0.7522, 0.899, 0.7556], ["B", 0.9989, 0.2782, 0.9476], ["B", 0.0719, 0.5785, 0.739], ["O", 0.0353, 0.146, 0.7259], ["O", 0.8996, 0.1799, 0.9638], ["O", 0.0798, 0.0586, 0.7774], ["O", 0.5201, 0.0785, 0.7376]]}, "definitions": "The barrier for holes is the channel's valence edge less the insulator's, and that for electrons is the insulator's conduction edge less the channel's. By our own rule, the glass's valence edge passes over one filled level for every 20 anions, which in oxides usually puts it 0.2 to 0.7 eV under the highest, and with nitrogen can put it further. Its conduction edge passes over up to as many empty levels that are spread over fewer than ten atoms.", "run_times": ["r²SCAN and HSE06 on the channel's crystal (4 atoms): 11 s on 16 vCPUs (Intel Xeon).", "melt, quench and vibrations of the glass with PET-MAD, 6 runs (116 atoms): 936 to 1,379 s each on 4 vCPUs (Intel Xeon).", "r²SCAN relaxation of the glass in the DFT code, 6 runs (116 atoms): 225 to 926 s each on 16 vCPUs (AMD EPYC).", "levels of the glass in the DFT code, once with HSE06 and twice with dielectric-dependent PBE0, 6 runs (116 atoms): 407 to 708 s each on 16 vCPUs (AMD EPYC, Intel Xeon).", "melt and quench of the insulator on the channel with PET-MAD, 10 runs (293 atoms): 593 to 2,355 s each on 16 vCPUs (AMD EPYC, Intel Xeon).", "r²SCAN relaxation of the stack in the DFT code, 10 runs (383 atoms): 440 to 1,163 s each on 16 vCPUs (AMD EPYC, Intel Xeon)."]}